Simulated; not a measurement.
{"formula": "AgRhF6", "space_group": "P-1", "property": "orbital make-up of the electronic states", "method": {"name": "r²SCAN, with Löwdin's projections of the states", "program": "our DFT code", "known_error": "In our tests on 61 crystals, our DFT code and VASP agreed within 0.05 eV on a centre and 1 point on a share nine times in ten, but another choice of orbitals often changes a share by 10 to 60% of itself, and typically moves a centre by 0.1 eV, or by 0.3 for an early metal's d and 0.7 for a metal's p."}, "notes": ["Our DFT code projects the states on free atoms' orbitals, made orthogonal by Löwdin's method, and our own script averages over energy, so counts and shares are approximate.", "A shell's centre is the mean energy of the middle 80% of its filled states, over all its element's atoms, and its marks are the means around their 10% and 90% points. Its count includes its share of the bonds, so a formally empty shell has one too.", "What a shell has below the lowest energy that is counted, as in the 2s bands of N, O and F, is left out, so its count can be short.", "Energies are from the valence-band top, and states are counted down to −12 eV. A shell may have gaps between its marks, so its centre is a mean and needn't be a level. Weight in a distant band can pull a mark far out, and the centre too.", "The shares of the highest filled and the lowest empty state are means over any states that are degenerate with them. Those within 0.3 eV can differ, since a flatter band nearby can outweigh that state.", "The rest of the states lies in shells that aren't named, such as most elements' outer s, or in no orbital, as between the atoms. Most metals' empty p shells aren't projected on, so their neighbours' counts and shares take in part of that weight.", "The remaining notes are on the crystal's structure and ground state.", "r²SCAN can choose the wrong magnetic order, or give one to a crystal that really has none."], "caution": "The crystal's structure or ground state is in some doubt; see the notes after the results.", "values": {"filled_shells": {"Ag 4d": {"electrons_per_atom": 9.4, "centre_eV": -2.33, "lower_mark_eV": -4.9, "upper_mark_eV": -0.9}, "Rh 4d": {"electrons_per_atom": 6.6, "centre_eV": -3.71, "lower_mark_eV": -6.9, "upper_mark_eV": -0.4}, "F 2p": {"electrons_per_atom": 5.5, "centre_eV": -3.97, "lower_mark_eV": -6.2, "upper_mark_eV": -1.8}}, "shares_within_0.3_eV_of_the_valence_band_top_percent": {"Rh 4d": 52, "F 2p": 37, "Ag 4d": 9, "the rest": 2}, "shares_within_0.3_eV_of_the_conduction_band_bottom_percent": {"Rh 4d": 37, "F 2p": 34, "Ag 4d": 26, "the rest": 2}, "shares_of_the_highest_filled_state_percent": {"Rh 4d": 53, "F 2p": 39, "Ag 4d": 6, "the rest": 2}, "shares_of_the_lowest_empty_state_percent": {"Ag 4d": 48, "F 2p": 31, "Rh 4d": 19, "the rest": 3}, "other_spins_edge_below_the_valence_band_top_eV": 0.32, "other_spins_edge_above_the_conduction_band_bottom_eV": 2.11, "top_and_bottom_have_opposite_spins": false}, "structure": {"cell": {"a": 4.983, "b": 5.032, "c": 5.539, "alpha": 113.14, "beta": 91.72, "gamma": 118.39}, "sites": [["Ag", "1a", 0, 0, 0], ["Rh", "1f", 0.5, 0, 0.5], ["F", "2i", 0.1266, 0.5792, 0.277], ["F", "2i", 0.2653, 0.1488, 0.7192], ["F", "2i", 0.4351, 0.1753, 0.2638]], "relaxed_in": "r²SCAN", "starting_structure": "a calculated one from the Materials Cloud three-dimensional crystals database, as copied in the data set Massive Atomic Diversity"}, "ground_state": {"method": "r²SCAN", "program": "our DFT code", "energy_above_hull_meV_per_atom": 0, "magnetic_order": "ferromagnetic"}, "notes_on_the_results": {"notes": ["The remaining notes are on the crystal's structure and ground state.", "The crystal's relaxation began in space group R-3 with 8 atoms in the primitive cell, and didn't keep that symmetry.", "Without a U, the gap in r²SCAN of a compound with moments on an open d shell can be several times too narrow.", "The ground state leaves out spin–orbit coupling, which is strong on Rh, and can change or remove the moments, and with them the order and any gap."]}, "run_times": {"this_property": ["Our DFT code, r²SCAN single point with density of states (16 atoms, 144 k-points, 770-point k-mesh for the density of states, spin-polarised): 64 s on 16 vCPUs (AMD EPYC)."]}}